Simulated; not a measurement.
{"material": "Pt₇Cu on 3C-SiC(110)", "family": "contacts to silicon carbide", "design": {"semiconductor": "3C-SiC", "face": "(110)", "contact": "Pt7Cu"}, "name": "Pt₇Cu on 3C-SiC(110)", "semiconductor": "3C-SiC", "semiconductor_face": "(110)", "contact": "Pt7Cu", "contact_structure": "relaxed from COD 9017665", "contact_space_group": "Fm-3m", "spin": "none, so any magnetic order is left out", "terminating_element": null, "segregated_element": null, "method": "Periodic cells of alternating semiconductor and contact, each with two interfaces and its own orientation of the contact, which takes the strain. The learned potential PET-MAD chose each cell's endings and arrangement. Our DFT code then relaxed all but the semiconductor's middle in r²SCAN (PAW, 480 eV). A barrier joins r²SCAN's Fermi level to the bulk's HSE06 band edges through the electrostatic potential in that middle, with spin–orbit coupling in the valence edge. It and the interface energy are means of the cell's two interfaces. The interface energy is against the bulk semiconductor and the strained contact, whose strain energy is the learned potential's, at the chemical potentials given, which are in the middle of any range that is left free, and against the pure element for any added atoms. That with no reservoir has each cell at the potentials that favour it least, of those that the two crystals allow. A relaxation has settled once its forces are under 0.12 eV/Å and the next step promises under 0.03 eV, or once they are under 0.35 eV/Å and two steps have gained under 0.03 eV.", "check_against_measurements": {"summary": "This method failed its comparison with measurements on such contacts. Against 8 published barriers of cleanly laid or reacted contacts on bare 6H-SiC, it was 0.39 eV off (root mean square), and 0.18 eV too high on average. Seven more, on oxygen-covered 3C-SiC, were 0.71 eV too low. Over all 15, the difference between two contacts was 0.51 eV off, which is worse than the 0.41 eV of predicting none, and had the right sign in only 12 of 23 pairs that differ by 0.2 eV or more. Most compounds, and interface energies, are unchecked. The calculated gaps are 0.11 to 0.14 eV under the measured ones in Hara's thesis (Kyoto University). So these values are this method's, and aren't known to be a real contact's.", "properties": {}}, "notes": ["every interface is clean and at 0 K; the search lets the outer 3 to 4 Å of each crystal mix, which for a reactive metal can take up most or all of the contact, as that may be only 11 Å thick", "the search is short and can miss the lowest arrangement, and the barriers have no image lowering or band bending", "the k-mesh is shifted to leave out the zone's centre, so states at a band's very edge aren't sampled; a negative barrier means that the Fermi level lies in the band, and its size is rough", "VASP supplied the band edges' small steps from the k-mesh to the true extrema, and the spin–orbit shift"], "caution": "Some of these results are doubtful; see the notes after them.", "electron_barrier_eV": 0.56, "hole_barrier_eV": 1.66, "hse06_band_gap_eV": 2.22, "interface_energy_J_per_m2": 0.11, "interface_energy_with_no_reservoir_J_per_m2": 0.58, "values_are": "means over the cells", "cells_without_a_result": 0, "barrier_standard_error_eV": 0.27, "barrier_standard_error_is": "from the 0.27 eV by which such a contact's cells usually scatter", "chemical_potentials_against_the_elements_eV": {"Si": -0.36, "C": -0.36, "Pt": -0.05, "Cu": -0.36}, "cells": [{"contact_face": "(110)", "contact_strains_percent": [-3.4, -3.4], "area_angstrom2": 40.2, "formula": "C34Cu4Pt32Si40", "electron_barrier_eV": 0.56, "hole_barrier_eV": 1.66, "interface_energy_J_per_m2": 0.11, "rough_electron_barriers_at_the_semiconductors_upper_and_lower_faces_from_the_field_in_its_middle_eV": [0.43, 0.7], "k_mesh": [6, 4, 1], "largest_force_eV_per_angstrom": 0.107, "relaxation_settled": true, "thickest_mixed_layer_angstrom": 2.1, "contact_atoms": 36, "contact_atoms_over_3.6_angstrom_from_the_semiconductors": 18, "structure_from_the_learned_potential": {"lattice_angstrom": [[3.079, 4.354, 0.0], [-6.157, 4.354, 0.0], [-2.002, -0.484, 33.653]], "species": ["Pt", "Pt", "Pt", "Pt", "Cu", "Pt", "Pt", "Si", "Pt", "Pt", "Pt", "Pt", "Pt", "Si", "Si", "Si", "C", "Si", "Si", "C", "C", "C", "Si", "C", "C", "Si", "Si", "Si", "C", "Si", "C", "Si", "C", "Si", "C", "Si", "C", "Si", "C", "Si", "C", "Si", "C", "Si", "C", "Si", "C", "Si", "C", "Si", "C", "Si", "C", "Si", "C", "Si", "C", "Si", "C", "Si", "C", "Si", "C", "Si", "C", "Si", "C", "Si", "C", "Si", "C", "Si", "C", "Si", "C", "Si", "C", "C", "C", "Si", "Si", "Si", "C", "Si", "Si", "Si", "Pt", "Pt", "Pt", "Pt", "Pt", "Pt", "Pt", "Cu", "Pt", "Pt", "Pt", "Pt", "Pt", "Cu", "Pt", "Pt", "Pt", "Pt", "Pt", "Pt", "Pt", "Cu", "Pt", "Pt"], "cartesian_positions_angstrom": [[-2.279, 7.988, -14.973], [-0.243, 3.603, -14.936], [-1.947, 1.474, -14.932], [-3.641, 5.718, -14.686], [-2.314, 3.736, -13.573], [-1.135, 6.102, -13.418], [0.085, 1.434, -13.242], [-4.433, 4.16, -12.855], [-3.424, 7.516, -12.194], [0.059, 3.835, -12.19], [-2.157, 2.186, -11.574], [-4.495, 5.545, -10.741], [-1.58, 5.699, -10.69], [-2.978, 3.902, -10.157], [2.944, 4.256, -10.112], [0.116, 4.305, -9.958], [-1.523, 1.088, -9.876], [-4.606, 6.512, -8.526], [-1.569, 6.55, -8.508], [-3.096, 7.64, -8.474], [-0.005, 3.246, -8.436], [-3.066, 3.228, -8.425], [-1.523, 2.159, -8.402], [-4.618, 5.437, -6.956], [-1.542, 5.444, -6.957], [-3.079, 4.358, -6.941], [-0.003, -0.001, -6.932], [0.004, 4.358, -6.917], [1.543, 5.433, -6.881], [-1.538, 6.531, -5.398], [-3.079, 3.271, -5.392], [-4.617, 6.529, -5.4], [-3.076, 7.616, -5.393], [-1.54, 2.18, -5.371], [-0.002, 3.264, -5.384], [-3.079, 4.354, -3.848], [-1.539, 5.442, -3.848], [-6.157, 4.354, -3.848], [-4.618, 5.442, -3.848], [0.0, 4.354, -3.848], [-1.539, 1.088, -3.848], [-1.539, 6.531, -2.309], [-3.079, 3.265, -2.309], [-4.618, 6.531, -2.309], [-3.079, 7.619, -2.309], [-1.539, 2.177, -2.309], [0.0, 3.265, -2.309], [-3.079, 4.354, -0.77], [-1.539, 5.442, -0.77], [-6.157, 4.354, -0.77], [-4.618, 5.442, -0.77], [0.0, 4.354, -0.77], [-1.539, 1.088, -0.77], [-1.539, 6.531, 0.77], [-3.079, 3.265, 0.77], [-4.618, 6.531, 0.77], [-3.079, 7.619, 0.77], [-1.539, 2.177, 0.77], [0.0, 3.265, 0.77], [-3.079, 4.354, 2.309], [-1.539, 5.442, 2.309], [-6.157, 4.354, 2.309], [-4.618, 5.442, 2.309], [0.0, 4.354, 2.309], [-1.539, 1.088, 2.309], [-1.539, 6.531, 3.848], [-3.079, 3.265, 3.848], [-4.618, 6.531, 3.848], [-3.079, 7.619, 3.848], [-1.539, 2.177, 3.848], [0.0, 3.265, 3.848], [-3.086, 4.352, 5.381], [-1.541, 5.416, 5.382], [-6.153, 4.36, 5.378], [-4.623, 5.443, 5.404], [0.004, 4.359, 5.393], [-1.532, 1.085, 5.394], [-3.056, 7.572, 6.845], [-3.09, 3.22, 6.869], [-1.536, 6.479, 6.919], [-1.521, 2.176, 6.932], [1.522, 2.196, 6.943], [-0.007, 3.3, 6.935], [-3.142, 4.016, 8.533], [-3.009, 8.299, 8.533], [-0.004, 4.138, 8.654], [-1.348, 1.259, 9.072], [-4.632, 5.716, 9.12], [-1.71, 5.678, 9.114], [-3.0, 2.829, 10.469], [-2.547, 7.835, 10.72], [-0.135, 3.158, 10.769], [-3.283, 5.3, 11.523], [1.407, 5.256, 11.578], [-0.899, 5.355, 12.708], [1.996, 3.116, 12.795], [0.545, 0.909, 12.823], [-2.437, 3.172, 12.984], [1.348, 5.304, 14.293], [-1.731, 7.498, 14.217], [-3.254, 5.368, 14.32], [-0.167, 3.124, 14.396], [-2.498, 3.184, 15.809], [0.617, 0.931, 15.82], [-0.963, 5.37, 15.774], [2.131, 3.135, 15.802], [-3.265, 5.321, 17.359], [-0.189, 3.135, 17.201], [1.378, 5.323, 17.23], [-1.726, 7.512, 17.272]]}, "structure_relaxed_in_r2scan": {"lattice_angstrom": [[3.079, 4.354, 0.0], [-6.157, 4.354, 0.0], [-2.015, -0.5, 33.623]], "species": ["Pt", "Pt", "Pt", "Pt", "Cu", "Pt", "Pt", "Si", "Pt", "Pt", "Pt", "Pt", "Pt", "Si", "Si", "Si", "C", "Si", "Si", "C", "C", "C", "Si", "C", "C", "Si", "Si", "Si", "C", "Si", "C", "Si", "C", "Si", "C", "Si", "C", "Si", "C", "Si", "C", "Si", "C", "Si", "C", "Si", "C", "Si", "C", "Si", "C", "Si", "C", "Si", "C", "Si", "C", "Si", "C", "Si", "C", "Si", "C", "Si", "C", "Si", "C", "Si", "C", "Si", "C", "Si", "C", "Si", "C", "Si", "C", "C", "C", "Si", "Si", "Si", "C", "Si", "Si", "Si", "Pt", "Pt", "Pt", "Pt", "Pt", "Pt", "Pt", "Cu", "Pt", "Pt", "Pt", "Pt", "Pt", "Cu", "Pt", "Pt", "Pt", "Pt", "Pt", "Pt", "Pt", "Cu", "Pt", "Pt"], "cartesian_positions_angstrom": [[-2.225, 8.011, -14.97], [-0.26, 3.611, -14.932], [-1.938, 1.464, -14.932], [-3.629, 5.762, -14.662], [-2.321, 3.763, -13.57], [-1.115, 6.109, -13.418], [0.091, 1.435, -13.259], [-4.41, 4.17, -12.834], [-3.392, 7.524, -12.195], [0.099, 3.819, -12.198], [-2.132, 2.22, -11.556], [-4.525, 5.566, -10.73], [-1.553, 5.706, -10.71], [-2.978, 3.948, -10.148], [2.937, 4.255, -10.106], [0.105, 4.3, -9.963], [-1.541, 1.082, -9.866], [-4.615, 6.51, -8.502], [-1.561, 6.541, -8.505], [-3.099, 7.626, -8.476], [-0.009, 3.242, -8.437], [-3.067, 3.236, -8.431], [-1.533, 2.16, -8.4], [-4.623, 5.432, -6.948], [-1.545, 5.442, -6.955], [-3.082, 4.357, -6.935], [-0.008, -0.003, -6.931], [0.001, 4.358, -6.918], [1.54, 5.433, -6.88], [-1.54, 6.53, -5.4], [-3.081, 3.268, -5.388], [-4.62, 6.529, -5.4], [-3.078, 7.613, -5.392], [-1.542, 2.18, -5.372], [-0.004, 3.264, -5.384], [-3.079, 4.354, -3.848], [-1.539, 5.442, -3.848], [-6.157, 4.354, -3.848], [-4.618, 5.442, -3.848], [0.0, 4.354, -3.848], [-1.539, 1.088, -3.848], [-1.539, 6.531, -2.309], [-3.079, 3.265, -2.309], [-4.618, 6.531, -2.309], [-3.079, 7.619, -2.309], [-1.539, 2.177, -2.309], [0.0, 3.265, -2.309], [-3.079, 4.354, -0.77], [-1.539, 5.442, -0.77], [-6.157, 4.354, -0.77], [-4.618, 5.442, -0.77], [0.0, 4.354, -0.77], [-1.539, 1.088, -0.77], [-1.539, 6.531, 0.77], [-3.079, 3.265, 0.77], [-4.618, 6.531, 0.77], [-3.079, 7.619, 0.77], [-1.539, 2.177, 0.77], [0.0, 3.265, 0.77], [-3.079, 4.354, 2.309], [-1.539, 5.442, 2.309], [-6.157, 4.354, 2.309], [-4.618, 5.442, 2.309], [0.0, 4.354, 2.309], [-1.539, 1.088, 2.309], [-1.539, 6.531, 3.848], [-3.079, 3.265, 3.848], [-4.618, 6.531, 3.848], [-3.079, 7.619, 3.848], [-1.539, 2.177, 3.848], [0.0, 3.265, 3.848], [-3.081, 4.355, 5.374], [-1.538, 5.421, 5.381], [-6.149, 4.361, 5.376], [-4.617, 5.443, 5.401], [0.002, 4.355, 5.391], [-1.534, 1.08, 5.389], [-3.053, 7.586, 6.862], [-3.079, 3.23, 6.867], [-1.532, 6.5, 6.904], [-1.523, 2.169, 6.917], [1.531, 2.194, 6.941], [-0.008, 3.278, 6.926], [-3.099, 4.083, 8.508], [-3.024, 8.341, 8.546], [-0.01, 4.1, 8.65], [-1.41, 1.269, 9.07], [-4.626, 5.726, 9.126], [-1.637, 5.718, 9.099], [-2.96, 2.912, 10.456], [-2.493, 7.831, 10.72], [-0.112, 3.136, 10.78], [-3.282, 5.334, 11.534], [1.36, 5.288, 11.599], [-0.946, 5.339, 12.782], [2.002, 3.134, 12.784], [0.539, 0.923, 12.817], [-2.5, 3.161, 13.001], [1.327, 5.305, 14.282], [-1.761, 7.496, 14.242], [-3.277, 5.348, 14.355], [-0.202, 3.132, 14.391], [-2.522, 3.162, 15.83], [0.594, 0.937, 15.786], [-0.988, 5.35, 15.792], [2.122, 3.142, 15.77], [-3.295, 5.319, 17.374], [-0.176, 3.14, 17.179], [1.395, 5.326, 17.22], [-1.751, 7.514, 17.259]]}}], "notes_on_the_results": {"notes": ["in its cell the two crystals have mixed, so the interface isn't abrupt: the barrier there is that of the mixed layer found, and not of the contact's own crystal and face, and the interface energy includes the heat of that reaction, as far as this thin cell and short search let it go", "the search could add or remove atoms at the chemical potentials given, as if from a reservoir, and the interface energy includes what that gained; had the two crystals been their only source, with pure elements left over, the same cells would give 0.58 J/m², or less if those elements reacted in turn"]}, "run_times": ["structure search with the learned potential PET-MAD (110 atoms): 727 s on 16 vCPUs (AMD EPYC).", "r²SCAN relaxation in our DFT code (110 atoms): 137 s on 16 vCPUs (Intel Xeon).", "r²SCAN single point in our DFT code (110 atoms): 1,202 s on 16 vCPUs (Intel Xeon)."]}